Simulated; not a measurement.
{"formula": "Mg13Rh", "space_group": "C2/m", "property": "relaxed structure and formation energy", "method": {"name": "r²SCAN", "program": "dft", "known_error": "On alloys and other crystals with few anions or none in our tests, it missed measured formation enthalpies by 0.05 eV per atom and volumes by 1.5% on average. Its competing phases and elements may have used any of our builds. Put on one zero, their energies agreed within 0.13 meV per atom in nine of ten, but about one magnetic run in fifty ended in another state."}, "notes": ["A learned potential took the relaxation's first steps, and DFT finished it. No distortion of lower symmetry was looked for, except any that an order of spins or orbitals brings, so the crystal may be unstable against one.", "The hull is built from a list of measured and predicted phases of these elements, in the same method. Most of those were relaxed by a learned potential and then loosely by DFT, which in a few left the potential's cell as it was.", "In our tests the cohesive energies of 22 transition metals missed by 0.4 eV per atom on average, and a compound carries its elements' errors in proportion.", "The states at the Fermi level are averaged over about 0.1 eV.", "A label such as Mg1 counts that element's sites, in the structure's order.", "The formation energy is relative to hcp Mg and fcc Rh.", "Our list of phases has no other structure of this formula, so none was compared."], "values": {"formation_energy_eV_per_atom": -0.112, "energy_above_hull_meV_per_atom": 7, "cohesive_energy_eV_per_atom": 2.09, "band_gap_eV": 0.0, "states_at_fermi_level_per_eV_per_atom": 0.3, "unenhanced_sommerfeld_coefficient_mJ_per_K2_per_mol_of_atoms": 0.71, "density_g_per_cm3": 2.35, "volume_Å3_per_atom": 21.17, "magnetic_order": "none", "dimensions_of_bonding": 3, "is_polar": false, "nearest_neighbours_Å": {"Mg–Rh": 2.83, "Mg–Mg": 2.92}, "neighbours": {"Mg1": "2 Rh at 2.83 Å and 10 Mg (4 at 2.98, 2 at 3.05 and 4 at 3.11 Å) [icosahedron]", "Mg2": "1 Rh at 2.91 Å and 12 Mg at 2.92 to 3.48 Å", "Mg3": "10 Mg at 2.92 to 3.16 Å", "Mg4": "1 Rh at 2.94 Å and 12 Mg at 2.95 to 3.69 Å", "Mg5": "1 Rh at 2.86 Å and 12 Mg at 2.95 to 3.49 Å", "Rh": "12 Mg at 2.83 to 2.94 Å [icosahedron]"}, "lowest_mixture_of_other_formulas": [{"formula": "Mg44Rh7", "space_group": "F-43m", "share_of_atoms": 0.52, "formation_energy_eV_per_atom": -0.228, "structure_is_from": "the Materials Project"}, {"formula": "Mg", "share_of_atoms": 0.48}], "energy_above_that_mixture_meV_per_atom": 7}, "structure": {"cell": {"a": 12.338, "b": 8.681, "c": 5.651, "beta": 101.74}, "sites": [["Mg", "2a", 0, 0, 0], ["Mg", "4i", 0.2166, 0, 0.3727], ["Mg", "4i", 0.3865, 0, 0.0811], ["Mg", "8j", 0.0763, 0.2882, 0.3164], ["Mg", "8j", 0.1716, 0.1715, 0.8046], ["Rh", "2c", 0, 0, 0.5]], "relaxed_in": "r²SCAN", "before_relaxation": {"source": "a guess, made by putting other elements into another crystal's structure, and relaxing or resizing it with learned potentials", "space_group": "C2/m", "cell": {"a": 12.383, "b": 8.731, "c": 5.625, "beta": 102.17}, "sites": [["Mg", "2a", 0, 0, 0], ["Mg", "4i", 0.2167, 0, 0.3757], ["Mg", "4i", 0.3871, 0, 0.0865], ["Mg", "8j", 0.077, 0.2878, 0.3147], ["Mg", "8j", 0.1705, 0.1715, 0.8071], ["Rh", "2c", 0, 0, 0.5]]}}, "notes_on_the_results": {"notes": ["The relaxed crystal is itself among the listed phases, one built by analogy with a form of RhZn₁₃.", "No moments survive from a start with parallel spins."]}, "run_times": {"relaxation_and_ground_state": ["The learned potential PET-MAD, first guess at the structure, which DFT may not use (14 atoms): 11 s on 4 vCPUs (AMD EPYC).", "r²SCAN single point, 2 runs (14 atoms): 15 s (30 k-points, spin-polarised) and 23 s (135 k-points, light settings) on 4 vCPUs (AMD EPYC).", "r²SCAN single point, 2 runs (14 atoms): 9 s (135 k-points, spin-polarised, light settings) and 18 s (320 k-points) on 16 vCPUs (AMD EPYC).", "r²SCAN relaxation, 2 runs (14 atoms, 4 steps): 9 s (147 k-points) and 20 s (320 k-points) on 16 vCPUs (AMD EPYC).", "r²SCAN single point with band energies (14 atoms, 180 k-points, bands at 222 k-points): 14 s on 16 vCPUs (AMD EPYC).", "Together these used 22 vCPU-minutes."]}}